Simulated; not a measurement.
{"series": "Loss of tfac from M(tfac) as a radical, in the gas", "what_changes": "the central atom, M", "about": "These values are gathered from the members' own records, and the series may have further members that aren't given here. A pair of members is compared in the methods that have both. The methods disagree on it if two put it in opposite orders, each by more than any stated margin, and it's otherwise too close to tell if one is within that margin. Signs are counted likewise. A percentage is null where the mean size is within the margin. Agreement between methods doesn't show that they're right.", "quantities": [{"quantity": "the reaction's enthalpy at 298 K, in kJ/mol", "methods_and_checks": [{"for": ["Li(tfac)", "Ga(tfac)", "In(tfac)"], "about": "Single points, in Gaussian bases, on PBE0-D3(BJ) structures, with shared vibrational and spin–orbit terms. CCSD(T) is in a triple-zeta basis, with MP2's correction to quadruple zeta. A member may never have been made. The check that follows covers only the members that are marked as within it. On 36 measured main-group bond enthalpies (nearly all to H, halogens or alkyls, and none of them to Ga or In), ωB97M-V is off by a mean of 10 kJ/mol (3.1%), and passes the marks that were set beforehand."}, {"for": ["Cu(tfac)", "Ag(tfac)"], "about": "Single points, in Gaussian bases, on PBE0-D3(BJ) structures, with shared vibrational and spin–orbit terms. CCSD(T) is in a triple-zeta basis, with MP2's correction to quadruple zeta. A member may never have been made. The check that follows covers only the members that are marked as within it. On 30 measured transition metals' bond enthalpies (nearly all to F, Cl or methyl, and none of them to Zr or Hf), ωB97M-V is off by a mean of 18 kJ/mol (4.8%), and passes the marks that were set beforehand."}], "members": [{"member": "Li(tfac)", "ωB97M-V": 505.2, "PBE0-D3(BJ)": 488.0, "r²SCAN-D4": 491.5, "ωB97M(2)": 497.9, "CCSD(T)": 501.4}, {"member": "Cu(tfac)", "note": "The DFT code warned of Cu in CCSD(T) (reference not lowest), so that method's value is less sure.", "ωB97M-V": 346.0, "PBE0-D3(BJ)": 329.5, "r²SCAN-D4": 354.5, "ωB97M(2)": 361.2, "CCSD(T)": 366.4}, {"member": "Ag(tfac)", "ωB97M-V": 265.5, "PBE0-D3(BJ)": 239.4, "r²SCAN-D4": 247.8, "ωB97M(2)": 259.8, "CCSD(T)": 253.7}, {"member": "Ga(tfac)", "ωB97M-V": 423.5, "PBE0-D3(BJ)": 419.6, "r²SCAN-D4": 426.6, "ωB97M(2)": 431.0, "CCSD(T)": 422.8}, {"member": "In(tfac)", "note": "In has a degenerate ground state, whose spin–orbit lowering (about 19 kJ/mol to first order) is treated only roughly, and may be missed in part or wholly. Every method shares that error.", "ωB97M-V": 385.4, "PBE0-D3(BJ)": 380.4, "r²SCAN-D4": 388.4, "ωB97M(2)": 392.1, "CCSD(T)": 385.8}], "agreement": {"margin": 4.0, "all methods": {"on_each_member's_sign": {"agree": 5, "disagree": 0}, "on_each_pair's_order": {"agree": 10, "disagree": 0}}, "PBE0-D3(BJ) against ωB97M-V": {"on_each_member's_sign": {"agree": 5, "disagree": 0}, "on_each_pair's_order": {"agree": 10, "disagree": 0}, "mean_difference": -13.7, "mean_absolute_difference_as_percent_of_the_mean_size": 3.6, "mean_absolute_difference_in_changes_between_members_as_percent_of_their_mean_size": 10.2}, "r²SCAN-D4 against ωB97M-V": {"on_each_member's_sign": {"agree": 5, "disagree": 0}, "on_each_pair's_order": {"agree": 10, "disagree": 0}, "mean_difference": -3.36, "mean_absolute_difference_as_percent_of_the_mean_size": 2.4, "mean_absolute_difference_in_changes_between_members_as_percent_of_their_mean_size": 12.4}, "ωB97M(2) against ωB97M-V": {"on_each_member's_sign": {"agree": 5, "disagree": 0}, "on_each_pair's_order": {"agree": 10, "disagree": 0}, "mean_difference": 3.28, "mean_absolute_difference_as_percent_of_the_mean_size": 2.2, "mean_absolute_difference_in_changes_between_members_as_percent_of_their_mean_size": 10.5}, "CCSD(T) against ωB97M-V": {"on_each_member's_sign": {"agree": 5, "disagree": 0}, "on_each_pair's_order": {"agree": 10, "disagree": 0}, "mean_difference": 0.9, "mean_absolute_difference_as_percent_of_the_mean_size": 1.9, "mean_absolute_difference_in_changes_between_members_as_percent_of_their_mean_size": 12.3}}}]}